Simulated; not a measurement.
{"formula": "Mn2NiPd6", "space_group": "Fmmm", "property": "Bader charges", "method": {"name": "r²SCAN, with Bader's analysis of the density", "program": "our DFT code", "known_error": "In our tests on over 100 crystals, our DFT code's and VASP's mean charges of an element differed by 0.01 e in the median, and by about 0.3 e at most, in perchlorates, where our DFT code's match a calculation with all the electrons."}, "notes": ["A Bader charge is not an oxidation state: in a salt it's usually smaller, and in an alloy it also counts how the atoms share the space.", "Our own script averages the atoms' charges, and gives any maximum of the density on a bond between two like atoms of a non-metal or metalloid to those atoms.", "Electrons between the atoms, as in an electride, count as an atom's unless the density has a maximum there.", "The remaining notes are on the crystal's structure and ground state.", "r²SCAN can give a metal moments that are too large, or that the real one lacks, and can choose the wrong order."], "caution": "The crystal's structure or ground state is in some doubt; see the notes after the results.", "values": {"mean_charges_e": {"Mn": 0.89, "Ni": 0.15, "Pd": -0.32}, "mean_basin_volumes_Å3": {"Mn": 10.6, "Ni": 11.6, "Pd": 16.1}}, "structure": {"cell": {"a": 3.909, "b": 11.243, "c": 11.77}, "sites": [["Mn", "8i", 0, 0, 0.3387], ["Ni", "4a", 0, 0, 0], ["Pd", "8h", 0, 0.3392, 0], ["Pd", "16m", 0, 0.1595, 0.1664]], "relaxed_in": "r²SCAN", "starting_structure": "a calculated one from the Alexandria database"}, "ground_state": {"method": "r²SCAN", "program": "our DFT code", "energy_above_hull_meV_per_atom": 34, "magnetic_order": "antiferromagnetic", "kind_of_order_is_decided_in_this_method": false}, "notes_on_the_results": {"notes": ["The remaining notes are on the crystal's structure and ground state.", "The magnetic order is undecided, since the lowest states are too close to rank with confidence."]}, "run_times": {"this_property": ["Our DFT code, r²SCAN single point with Bader charges (18 atoms, 324 k-points, spin-polarised): 57 s on 16 vCPUs (AMD EPYC)."]}}